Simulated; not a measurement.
{"formula": "Mg5Au6Ge", "space_group": "Cmmm", "property": "Mössbauer parameters", "of": {"nucleus": "197Au"}, "method": {"name": "r²SCAN", "program": "dft", "known_error": "Those of linear gold(I) were 11 to 38% too small, and those of square-planar gold(III) up to 1.9 mm/s off, most of all where the measured one is near zero."}, "notes": ["Spin–orbit coupling is left out, which can move the gradients at and beside Au. In our tests it moved some heavy elements' by next to nothing, and Bi's in Bi₂Se₃ by over half.", "The line was fitted to shifts from −1.47 to +2.45 mm/s, so one outside that range may be further off."], "caution": "Some of these results are doubtful; see the notes after them.", "values": {"sites": {"Au1": {"isomer_shift_mm_per_s": null, "quadrupole_splitting_mm_per_s": -0.18, "Vzz_1e21_V_per_m2": -1.58, "asymmetry": 0.54, "Vzz_axis": "along a"}, "Au2": {"isomer_shift_mm_per_s": null, "quadrupole_splitting_mm_per_s": -0.22}}}, "structure": {"cell": {"a": 4.592, "b": 13.802, "c": 6.647}, "sites": [["Mg", "2a", 0, 0, 0], ["Mg", "4i", 0, 0.3317, 0], ["Mg", "4j", 0, 0.3352, 0.5], ["Au", "4l", 0, 0.5, 0.2427], ["Au", "8n", 0, 0.169, 0.2508], ["Ge", "2d", 0, 0, 0.5]], "relaxed_in": "r²SCAN", "starting_structure": "a calculated one from the Alexandria database"}, "ground_state": {"method": "r²SCAN", "program": "dft", "energy_above_hull_meV_per_atom": 58, "magnetic_order": "none"}, "notes_on_the_results": {"notes": ["The parameters are for atoms at rest. Velocities are for the γ ray of 77.3 keV. The splitting has the sign of eQVzz, for the ground level's tabulated quadrupole moment Q of +547 mb (Stone, IAEA, INDC(NDS)-0833, 2021). A site's number counts its element's sites in the structure's order.", "At Au1 the isomer shift comes out as +4.03 mm/s.", "At Au2 the isomer shift comes out as +4.10 mm/s.", "At Au2, a coarser mesh of k-points changes the quadrupole splitting by 0.06 mm/s.", "So its gradient, in 10²¹ V/m², isn't given as a value: Vzz = −1.96 at 30° to its shortest bond (to Mg) and η = 0.69.", "By Löwdin's projections in the DFT code, Au1's d orbitals hold 9.78 electrons, and dxy + dx²−y² − (dxz + dyz)/2 − dz² is +0.02, with z along the axis of Vzz; Au2's d orbitals hold 9.81 electrons, and dxy + dx²−y² − (dxz + dyz)/2 − dz² is +0.02, with z along the axis of Vzz. These counts move charge from anions to cations, so they compare only between sites with like neighbours, and to about 0.03 electron. A positive imbalance makes Vzz more positive, but uneven p orbitals, which aren't counted, often outweigh it.", "The isomer shift is against a source in Pt, from the density at the nucleus by a straight line that is fitted to the measured shifts of 12 sites. It misses those by nearly a fifth of their range, so the shift isn't given as a value."]}, "run_times": {"this_property": ["r²SCAN single point with electric field gradients (12 atoms, 900 k-points): 90 s on 4 vCPUs (Intel Xeon).", "r²SCAN single point with electric field gradients on a coarser k-mesh as a check (12 atoms, 432 k-points): 72 s on 4 vCPUs (Intel Xeon).", "r²SCAN single point (12 atoms, 432 k-points): 8 s on 16 vCPUs (AMD EPYC).", "Together these used 13 vCPU-minutes."]}}